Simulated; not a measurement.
{"formula": "BaHf(BO3)2", "space_group": "R-3c", "property": "dielectric response", "method": {"name": "r²SCAN perturbation theory, at 0 K", "program": "dft", "known_error": "In our tests against measurements, in r²SCAN, electronic permittivities under 5, in transition metals' compounds, were typically 10% off (4 crystals), and static ones under 20 were 4% off (85, mostly measured at room temperature)."}, "notes": ["The indices and the reflectance, at normal incidence, hold well below the gap and above the vibrations, and the polarisability is by Clausius and Mossotti's relation. A single permittivity is a mean over directions, and the single index and the reflectance follow from the mean electronic permittivity. The principal indices are listed lowest first, and the birefringence is their spread.", "Tensors have x along a and y in the plane of a and b, and a Born tensor is that of the atom at its site's listed position, with a row for each direction of the field.", "The listed frequencies are harmonic, at Γ and transverse, with each degenerate set given once. Stability away from Γ wasn't calculated.", "The values leave out spin–orbit coupling.", "The remaining notes are on the crystal's structure and ground state.", "The gap in r²SCAN is typically 20 to 30% too narrow, by our tests."], "values": {"static_permittivity": 11.8, "electronic_permittivity": 3.19, "ionic_permittivity": 8.65, "refractive_index": 1.79, "principal_refractive_indices": [1.7, 1.829, 1.829], "birefringence": 0.129, "reflectance_below_the_gap": 0.08, "electronic_polarisability_Å3_per_formula_unit": 13.1, "static_permittivity_tensor": [[11.3, 0, 0], [0, 11.3, 0], [0, 0, 12.9]], "electronic_permittivity_tensor": [[3.35, 0, 0], [0, 3.35, 0], [0, 0, 2.89]], "born_charges_e": [{"site": "Ba", "mean": 2.74, "tensor": [[2.65, 0, 0], [0, 2.65, 0], [0, 0, 2.9]]}, {"site": "Hf", "mean": 5.13, "tensor": [[5.36, -0.29, 0], [0.29, 5.36, 0], [0, 0, 4.66]]}, {"site": "B", "mean": 2.38, "tensor": [[3.26, -0.17, 0], [0.17, 3.26, 0], [0, 0, 0.6]]}, {"site": "O", "mean": -2.1, "tensor": [[-2.77, -0.76, 0.71], [-0.75, -2.08, 0.14], [0.53, 0.01, -1.46]]}], "infrared_active_frequencies_cm-1": [49, 79, 98, 193, 204, 219, 292, 297, 323, 611, 615, 722, 997, 1238, 1247], "permittivity_that_each_adds": [0.0, 2.44, 1.21, 0.02, 0.98, 0.21, 0.76, 2.23, 0.05, 0.0, 0.04, 0.09, 0.02, 0.58, 0.01], "other_optical_frequencies_cm-1": [61, 93, 94, 116, 141, 153, 155, 190, 364, 383, 385, 387, 388, 629, 633, 745, 750, 755, 1005, 1029, 1031, 1254, 1263], "highest_polar_longitudinal_frequency_cm-1": 1405}, "structure": {"cell": {"a": 5.155, "c": 33.951}, "sites": [["Ba", "6a", 0, 0, 0.25], ["Hf", "6b", 0, 0, 0], ["B", "12c", 0, 0, 0.1312], ["O", "36f", 0.0334, 0.4594, 0.2971]], "relaxed_in": "r²SCAN", "starting_structure": "a measured one from the Crystallography Open Database"}, "ground_state": {"method": "r²SCAN", "program": "dft", "energy_above_hull_meV_per_atom": 0, "magnetic_order": "none"}, "notes_on_the_results": {"notes": ["Of the 8.65 that the ions add to the mean permittivity, 2.44 comes from the vibration at 79 cm⁻¹ (kinetic energy 51% Ba and 39% O), 2.23 from that at 297 cm⁻¹ (80% O and 17% Hf) and 1.21 from that at 98 cm⁻¹ (67% Ba and 23% Hf). The polar vibrations' mean frequency, weighted by what each adds and taken over inverse squares, is 122 cm⁻¹.", "The lowest optical vibration's kinetic energy is 62% Hf and 31% O, and the highest one's 74% B and 26% O.", "The structure's symmetry forbids piezoelectricity.", "The remaining notes are on the crystal's structure and ground state.", "The crystal's relaxation began in space group R3c with 20 atoms in the primitive cell, and ended within 0.03 Å of the higher symmetry of space group R-3c."]}, "run_times": {"this_property": ["r²SCAN DFPT Γ-point phonons, permittivity and Born charges with their ground state (20 atoms, 49 k-points): 8.2 min on 16 vCPUs (AMD EPYC)."]}}